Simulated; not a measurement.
{"formula": "Ca4Bi2O", "space_group": "I4/mmm", "property": "point defect", "of": {"defect": "Bi on O's site"}, "method": {"name": "r²SCAN+rVV10 supercell at one k-point, searched from several starting structures in PBEsol, relaxed in VASP, given its energies by single points in our DFT code, corrected for its size, and set against HSE06's band edges", "program": "VASP 6.6.1 for the supercells' structures, with our DFT code for their energies, our DFT code for the band edges and the permittivity, and pydefect 0.10.1 for the correction", "known_error": "This sort of defect wasn't checked systematically, but donors' levels deeper than 0.1 eV were 0.4 eV from measured ones on average, and anion vacancies' 0.6 eV; formation energies were 0.5 eV off for Schottky and Frenkel pairs, nearly all in halides, and a like calculation of neutral oxygen vacancies was 0.8 eV off. All those tests but the oxygen vacancies' had VASP's energies for the supercells, and not our DFT code's. The cells weren't relaxed again in our DFT code, which would usually change the energies only slightly. A capture's relaxation and emission peak are more sensitive to that."}, "notes": ["O₂ is taken as no richer than at 1000 K and 1 bar, and all else is at 0 K.", "The remaining notes are on the crystal's structure and ground state.", "Without spin–orbit coupling, the gap in r²SCAN+rVV10 of a compound of Pb, Bi or Po can be far wider than the real one, as it is in PbTe and Bi₂Te₃.", "With spin–orbit coupling a gap in r²SCAN+rVV10 is usually too narrow, so it needn't be nearer the real one than the gap without."], "caution": "Some of these results are doubtful; see the notes after them.", "structure": {"cell": {"a": 4.715, "c": 16.432}, "sites": [["Ca", "4c", 0, 0.5, 0], ["Ca", "4e", 0, 0, 0.1632], ["Bi", "4e", 0, 0, 0.3594], ["O", "2a", 0, 0, 0]], "relaxed_in": "r²SCAN+rVV10", "starting_structure": "a calculated one from the Materials Project"}, "values": {"host_band_gap_eV": 1.43, "stable_charges": null, "transition_levels": [{"charges": "+3/+1", "above_valence_band_eV": null, "below_conduction_band_eV": null}, {"charges": "+1/0", "above_valence_band_eV": null, "below_conduction_band_eV": null}, {"charges": "0/-1", "above_valence_band_eV": 0.89, "below_conduction_band_eV": 0.54}], "formation_energy_with_fermi_level_at_valence_band_top_eV": {"+3": null, "+2": 2.77, "+1": null, "0": 3.78, "-1": 4.67}, "formation_energy_with_fermi_level_in_mid_gap_eV": null, "growth_for_these_energies": {"favours_the_defect": "most", "chemical_potentials_from_elements_at_0_K_eV": {"Bi": -0.6, "O": -5.66}, "in_equilibrium_with": ["solid Ca₃Bi₂ from our own calculations", "solid Ca₅Bi₄ from our own calculations"]}, "opposite_growth": {"chemical_potentials_from_elements_at_0_K_eV": {"Bi": -2.87, "O": -6.56}, "in_equilibrium_with": ["elemental Ca", "solid CaO from the Materials Project"], "adds_to_formation_energy_eV": 1.36}, "unpaired_electrons": {"+3": null, "+1": 0, "0": 1, "-1": 0}, "capture_of_a_carrier": {"charge_before": -1, "captures": "hole", "zero_phonon_line_eV": 0.89, "relaxation_energy_eV": null, "mean_phonon_energy_meV": null, "huang_rhys_factor": null, "classical_barrier_to_nonradiative_capture_eV": null, "emission_peak_if_radiative_eV": null, "emission_width_at_300_K_eV": null}}, "ground_state": {"method": "r²SCAN+rVV10", "program": "our DFT code", "energy_above_hull_meV_per_atom": 0, "magnetic_order": "none"}, "notes_on_the_results": {"notes": ["Charges from +3 to −1 were calculated, in a supercell of 49 atoms whose images lie 10.5 Å apart. There, at one mean-value k-point, away from Γ, VASP relaxed a range of defect structures with PBEsol, and then, with r²SCAN+rVV10, the best at each charge that the defect held. A relaxation stops, often at its first step in the second functional, once it is predicted to gain under 4 meV more in the first or 8 meV in the second, and that gain is counted. One that runs out of steps may have up to 50 meV left. The size correction (after Kumagai and Oba) uses a static permittivity of 18 to 44 by axis.", "Aligned by the mean electrostatic potential, HSE06's valence-band top lies 0.15 eV below r²SCAN+rVV10's, and its conduction-band bottom 0.16 eV above r²SCAN+rVV10's, whose gap is 1.11 eV with the supercell's settings. These values leave out spin–orbit coupling, which narrows the ground state's gap by 0.52 eV. Unless it is said below, a deep level stays put while those edges move, so its depth changes by that edge's shift.", "The formation energies and levels are from single points in our DFT code with r²SCAN+rVV10, at the same k-point, on the structures that VASP relaxed: the perfect cell's and the defect's at charges of +3, +2, +1, 0 and −1. The elements' energies are our DFT code's too, as the chemical potentials are. The structures, the spins, the orbitals that decide which states count and the relaxation that follows a capture are VASP's. So are r²SCAN's own gap and band edges above. The further structures were compared by VASP's energies too.", "At a charge of −1, it has 6 Ca at 2.71 to 2.91 Å, where O had 6 Ca at 2.36 to 2.68 Å. At a charge of 0, with one unpaired electron and 72% of the atoms' spin on one Bi and six Ca, it has 2 Bi at 2.90 to 3.42 Å and 5 Ca at 2.94 to 3.44 Å, where O had 6 Ca at 2.36 to 2.68 Å (of which 3 Ca are now 4.77 to 5.91 Å away), and lies 3.5 Å off the site, and one Bi atom has moved 1.5 Å away from the defect's site. At a charge of +3, it has 5 Ca at 3.00 to 3.52 Å and 2 Bi at 3.06 to 3.10 Å, where O had 6 Ca at 2.36 to 2.68 Å (of which 1 Ca is now 5.07 Å away), and lies 2.2 Å off the site, and one Ca atom has moved 2.4 Å away from the defect's site.", "At a charge of +1 it or the atoms near it can rearrange, but the best such structure that was found misses being stable by 0.26 eV where it comes nearest: it has 5 Ca at 2.95 to 3.56 Å and 2 Bi at 3.05 to 3.08 Å, where O had 6 Ca at 2.36 to 2.68 Å (of which 2 Ca are now 4.44 to 5.41 Å away), and lies 2.7 Å off the site, and one Ca atom has moved 1.5 Å away from the defect's site.", "At a charge of −1 the defect can capture a hole from the valence-band top, which frees 0.89 eV. The energy that the atoms then give to phonons is uncertain, since before they move the captured carrier may lie partly in a band, so it isn't given, and nor is what follows from it. Any error in HSE06's gap passes into these energies.", "Its structures include those of a second search, for the crystal's doping limits, which chooses its own starting structures and charges. That search found the best at a charge of −1. Each of those new best structures, as PBEsol had it, was also relaxed at the charges beside its own, which gave no clearly lower state in which the defect holds its charge. Such a structure was kept in place of the first search's only if r²SCAN+rVV10 put it over 0.05 eV lower, both with and without the size correction and the band edges' moves. As a check on the capture, its final charge was relaxed in r²SCAN+rVV10 from the initial charge's structure. It ended in another structure, 0.48 eV above the state that is counted.", "The closed shell at a charge of +1 came out unstable beside a stable open one, from whose structure it wasn't started. So a lower form or spin of it may have been missed, and its energy and levels aren't settled. That charge may be the lowest in mid-gap, so the energy there isn't settled.", "These numbers aren't settled, and are only for information. With the Fermi level at the valence-band top, the formation energy came out at 3.52 eV at a charge of +1.", "At a charge of 0 and +3 it has moved so far that it is really an interstitial beside a vacancy. Only the nearest neighbours are listed, so longer bonds may be left out.", "With two or more holes, this defect may have a lower structure than the search found, since the atoms around it can then bond or move in more ways than were tried. So the values that this is likeliest to change aren't given, and the others are for the structures that were found."]}, "run_times": {"this_property": ["Our DFT code, r²SCAN single point, 2 runs (7 atoms): 5 s (75 k-points) and 6 s (243 k-points) on 4 vCPUs (AMD EPYC).", "Our DFT code, r²SCAN single point with band energies, 4 runs (7 atoms): from 5 s (75 k-points, bands at 12 k-points) to 8 s (75 k-points, bands at 39 k-points) on 4 vCPUs (AMD EPYC), summing to 25 s.", "Our DFT code, HSE06 single point with band energies (7 atoms, 147 k-points, bands at 3 k-points): 61 s on 16 vCPUs (AMD EPYC).", "Our DFT code, r²SCAN DFPT Γ-point phonons, permittivity and Born charges with their ground state (7 atoms, 147 k-points, 1,176-point k-mesh for the density and further k-points of its own for the field's response): 82 s on 16 vCPUs (AMD EPYC).", "Our DFT code, r²SCAN DFPT Γ-point phonons with their ground state (7 atoms, 512 k-points): 41 s on 16 vCPUs (AMD EPYC).", "pydefect, finite-size charge corrections, 18 runs: 2 to 3 s each on 4 vCPUs, summing to 44 s.", "Our DFT code, r²SCAN+rVV10 single point, 6 runs (49 atoms, 1 k-point): from 29 s (charged cell) to 2.4 min (spin-polarised) on 4 vCPUs (Intel Xeon), summing to 7.1 min.", "Our DFT code, r²SCAN+rVV10 single point with band energies (7 atoms, 147 k-points, bands at 4 k-points): 33 s on 4 vCPUs (Intel Xeon).", "A calculation may also rest on runs that weren't added for it.", "Its runs, timed or not, include those on the perfect crystal, and any on an element, but not those behind its hull of competing phases."]}}